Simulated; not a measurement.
{"formula": "La2CuMnSe5", "space_group": "Cmc2_1", "property": "magnetic ground state among collinear orders", "method": {"name": "r²SCAN", "program": "dft", "known_error": "On metals of V to Ni other than oxides and halides in our tests, it told rightly whether a magnet has a net moment or is an antiferromagnet in 82 of 96, made strong magnets' net moments 14% too large on average, and gave moments to 13 of 22 that have no magnetic order. Its competing phases and elements may have used any of our builds. Put on one zero, their energies agreed within 0.13 meV per atom in nine of ten, but about one magnetic run in fifty ended in another state."}, "notes": ["The moments are spins alone, and a site's is that within a sphere whose radius is about 0.4 of its atom's shortest bond.", "A label such as Se1 counts that element's sites, in the structure's order.", "The polarisation is averaged over about 0.1 eV.", "Moments that are too large can reverse the polarisation's sign, as they do in iron.", "In our tests r²SCAN made most magnetic metals' net moments too large, a few by over half. A weak moment can be several times too large, and even a large one may not be real.", "Without a U, r²SCAN can turn an insulating sulfide or selenide with moments into a metal, as r²SCAN did GaV₄S₈ in our tests, though most such metals had no gap in HSE06 either."], "caution": "Some of these results are doubtful; see the notes after them.", "values": {"magnetic_order": "ferromagnetic", "kind_of_order_is_decided_in_this_method": true, "net_moment_μB_per_formula_unit": 4.05, "magnetisation_T": 0.22, "site_moments_μB": {"Cu": -0.18, "Mn": 4.21, "Se1": -0.09, "Se3": -0.04, "Se5": -0.04}, "spin_polarisation_at_fermi_level_percent": 76, "list_of_orders": [{"order": "parallel spins", "energy_meV_per_magnetic_atom": 0}, {"order": "spins opposed in none of the Mn–Mn pairs at 4.09 Å, none at 6.55 Å and all at 9.02 Å", "energy_meV_per_magnetic_atom": 23}, {"order": "spins opposed in none of the Mn–Mn pairs at 4.09 Å, 1/4 at 6.55 Å and all at 9.02 Å", "energy_meV_per_magnetic_atom": 27}, {"order": "spins opposed in none of the Mn–Mn pairs at 4.09 Å, half at 6.55 Å and none at 9.02 Å", "energy_meV_per_magnetic_atom": 29}, {"order": "spins opposed in all of the Mn–Mn pairs at 4.09 Å, half at 6.55 Å and half at 9.02 Å", "energy_meV_per_magnetic_atom": 42}]}, "structure": {"cell": {"a": 4.086, "b": 17.574, "c": 11.88}, "sites": [["La", "4a", 0, 0.1151, 0], ["La", "4a", 0, 0.1266, 0.3854], ["Cu", "4a", 0, 0.4326, 0.2441], ["Mn", "4a", 0, 0.1977, 0.6791], ["Se", "4a", 0, 0.0521, 0.643], ["Se", "4a", 0, 0.2886, 0.0289], ["Se", "4a", 0, 0.3053, 0.3362], ["Se", "4a", 0, 0.3503, 0.6895], ["Se", "4a", 0, 0.5005, 0.4187]], "relaxed_in": "r²SCAN", "starting_structure": "a calculated one from the Alexandria database"}, "ground_state": {"method": "r²SCAN", "program": "dft", "energy_above_hull_meV_per_atom": 41}, "notes_on_the_results": {"notes": ["By their coarse meshes of k-points, the list's energies can be several meV off.", "This is the lowest state found from eight collinear starts. The list's distances and energies, per Mn, are from rougher runs with fewer k-points, on the structure relaxed from parallel spins. With the two compared states relaxed and with the full k-points, the best other state lies 12.2 meV per Mn higher. The list leaves out further states, from +31 up.", "The best other state, which lay at +23 meV per Mn in the rougher runs, has relaxed into a structure that differs from the ground state's by a strain of up to 1.4% and shifts of up to 0.47 Å. A start with parallel spins that is relaxed from there reaches no clearly lower form.", "It isn't a half-metal: the minority spin has a gap of 0.73 eV, but the Fermi level lies 0.10 eV below it."]}}